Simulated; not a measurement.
{"formula": "Rb8Au2HgO", "space_group": "P-1", "property": "orbital make-up of the electronic states", "method": {"name": "r²SCAN, with Löwdin's projections of the states", "program": "our DFT code", "known_error": "In our tests on 61 crystals, our DFT code and VASP agreed within 0.05 eV on a centre and 1 point on a share nine times in ten, but another choice of orbitals often changes a share by 10 to 60% of itself, and typically moves a centre by 0.1 eV, or by 0.3 for an early metal's d and 0.7 for a metal's p."}, "notes": ["Our DFT code projects the states on free atoms' orbitals, made orthogonal by Löwdin's method, and our own script averages over energy, so counts and shares are approximate.", "A shell's centre is the mean energy of the middle 80% of its filled states, over all its element's atoms, and its marks are the means around their 10% and 90% points. Its count includes its share of the bonds, so a formally empty shell has one too.", "What a shell has below the lowest energy that is counted, as in the 2s bands of N, O and F, is left out, so its count can be short.", "Energies are from the Fermi level, and states are counted down to −12 eV, or −17 for Rb 4p and Hg 5d. A shell may have gaps between its marks, so its centre is a mean and needn't be a level. Weight in a distant band can pull a mark far out, and the centre too.", "Densities of states are of both spins, and are converged to about 5%, except beside narrow peaks and in dips. Those at the Fermi level are averaged over about 0.1 eV, so beside a steep edge they take in its tail.", "The empty d shell of Rb isn't projected on, though those of Ca, Sr and Ba are. So the other atoms' figures take in part of that weight, and can read up to about a fifth higher than they would beside one of those three.", "These states are calculated without spin–orbit coupling, which would split Au 5d, Hg 5d and Rb 4p."], "caution": "Some of these results are doubtful; see the notes after them.", "values": {"filled_shells": {"Rb 4p": {"electrons_per_atom": 6.0, "centre_eV": -12.95, "lower_mark_eV": -13.4, "upper_mark_eV": -12.6}, "Au 5d": {"electrons_per_atom": 9.9, "centre_eV": -3.79, "lower_mark_eV": -4.4, "upper_mark_eV": -3.3}, "Hg 5d": {"electrons_per_atom": 10.0, "centre_eV": -7.77, "lower_mark_eV": -7.9, "upper_mark_eV": -7.7}, "O 2p": {"electrons_per_atom": 5.3, "centre_eV": -1.69, "lower_mark_eV": -1.7, "upper_mark_eV": -1.6}}, "states_at_the_fermi_level_per_eV_per_atom": 0.35, "mean_states_per_eV_per_atom_in_ranges_from_the_fermi_level": {"−1.5 to 0 eV": 0.22, "−0.3 to 0 eV": 0.44, "0 to 0.3 eV": 0.44, "0 to 1.5 eV": 0.6}, "shares_at_the_fermi_level_percent": {"O 2p": 2, "the rest": 98}, "states_at_the_fermi_level_per_eV_per_atom_of_its_element": {"Au 5d": 0.01, "Hg 5d": 0.001, "O 2p": 0.079}}, "structure": {"cell": {"a": 7.741, "b": 8.25, "c": 8.995, "alpha": 90.49, "beta": 100.82, "gamma": 94.82}, "sites": [["Rb", "2i", 0.1722, 0.7393, 0.4244], ["Rb", "2i", 0.2119, 0.2074, 0.3437], ["Rb", "2i", 0.2847, 0.6096, 0.9767], ["Rb", "2i", 0.2698, 0.0884, 0.7376], ["Au", "2i", 0.4527, 0.4717, 0.644], ["Hg", "1a", 0, 0, 0], ["O", "1b", 0, 0, 0.5]], "relaxed_in": "r²SCAN", "starting_structure": "a calculated one from the Alexandria database"}, "ground_state": {"method": "r²SCAN", "program": "our DFT code", "energy_above_hull_meV_per_atom": 58, "magnetic_order": "none"}, "notes_on_the_results": {"notes": ["Within 1.5 eV of the Fermi level the density of states, per eV and atom and averaged over about 0.1 eV, is highest (0.91) at +1.40 eV. Unaveraged, it is under 0.002, as in a gap or a very light band, from about −1.58 to −0.78 eV.", "The rest of the states lies in shells that aren't named, such as most elements' outer s, or in no orbital, as between the atoms. At the Fermi level it is so large that the named shells are a poor description. Most metals' empty p shells aren't projected on, so their neighbours' counts and shares take in part of that weight."]}, "run_times": {"this_property": ["Our DFT code, r²SCAN single point with density of states (12 atoms, 100 k-points, 576-point k-mesh for the density of states): 2.3 min on 16 vCPUs (Intel Xeon)."]}}